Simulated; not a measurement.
{"formula": "EuZnGe", "space_group": "P6_3/mmc", "property": "surface energy and work function", "of": {"face": "(1 0 -1 0)", "termination": "half a plane of Eu, with ZnGe at 1.24 Å beneath it as cut"}, "method": {"name": "r²SCAN on a slab", "program": "dft", "known_error": "In our r²SCAN tests on four faces of Fe and Ni, work functions were 0.25 to 1.0 eV too low, and Fe's mean surface energy matched measurement; other magnets' are untested."}, "notes": ["The slab was started in the crystal's magnetic order, and no other was tried at the face.", "The surface stress is rough: in our test on one face of a metal, it went from 0.8 to 1.9 N/m with the mesh and the thickness.", "The moments are sizes, for each element's outermost atoms, however deep those lie. Each is within a sphere whose radius is about 0.4 of its atom's shortest bond, so a change in that bond at the face changes the value by that alone.", "The cut leaves half of one plane on each side, and a face that ends in a whole plane can have very different values.", "The cut breaks 16.3 Eu–Ge (3.27 Å), 16.3 Eu–Zn (3.27 Å) and 5.4 Zn–Ge (2.47 Å) bonds per nm², for the two new faces together.", "The slab is bare and stoichiometric. A learned potential (PET-OMat) chose its cut and starting positions, from which r²SCAN relaxed it. A reconstruction may have been missed, and no other thickness was tried.", "The remaining notes are on the crystal's structure and ground state.", "r²SCAN puts Eu's filled 4f levels too high, which narrows the gap of a compound of divalent Eu or closes it, and its volume can be 5% too small.", "r²SCAN can choose the wrong magnetic order in a metal."], "values": {"surface_energy_J_per_m2": 1.24, "work_function_eV": 2.28, "tensile_surface_stress_averaged_over_directions_N_per_m": -0.1, "outer_atoms_move_out_from_slab_middle_A": {"Eu": 0.07}, "moment_within_spheres_of_topmost_atoms_μB": {"Eu": 6.84}, "their_moment_within_spheres_in_the_crystal_μB": {"Eu": 6.82}}, "structure": {"cell": {"a": 4.279, "c": 8.6}, "sites": [["Eu", "2a", 0, 0, 0], ["Zn", "2c", "1/3", "2/3", 0.25], ["Ge", "2d", "1/3", "2/3", 0.75]], "relaxed_in": "r²SCAN", "starting_structure": "a calculated one from the Materials Project", "slab": {"atoms": 18, "thickness_A": 11.1, "surface_cell": {"a": 4.28, "b": 8.6, "gamma": 90.0}}}, "ground_state": {"method": "r²SCAN", "program": "dft", "energy_above_hull_meV_per_atom": 0, "magnetic_order": "ferromagnetic"}, "notes_on_the_results": {"notes": ["Another cut of this face gives 1.26 J/m², as the mean of its two sides."]}, "run_times": {"this_property": ["The learned potential PET-OMat, first guess at the structure, which DFT may not use (6 atoms): 13 s on 4 vCPUs (AMD EPYC).", "The learned potential PET-OMat, screening and relaxations of candidate slabs, 3 runs (at most 96 atoms): from 20 s (1 face) to 3.3 min (13 faces) on 16 vCPUs (AMD EPYC), summing to 4.3 min.", "r²SCAN relaxation in a fixed cell, 5 runs (spin-polarised, cell with vacuum): from 15 s (12 atoms, 81 k-points, 5 steps) to 3.1 min (24 atoms, 36 k-points, 5 steps) on 16 vCPUs, summing to 6.1 min.", "r²SCAN single point (24 atoms, 65 k-points, spin-polarised, cell with vacuum): 5 s on one H100 GPU.", "r²SCAN single point, 2 runs (6 atoms, spin-polarised): 30 s (1,352 k-points) and 7.7 min (1,560 k-points) on 4 vCPUs (Intel Xeon).", "r²SCAN single point, 6 runs (spin-polarised): from 38 s (12 atoms, 169 k-points, cell with vacuum) to 3.5 min (24 atoms, 104 k-points, cell with vacuum) on 16 vCPUs, summing to 8.3 min.", "Together these used 5.6 vCPU-hours and 5 s of an H100.", "These runs were for 5 cuts of its faces together."]}}